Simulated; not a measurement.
{"formula": "CrZr3S6", "space_group": "R-3", "property": "orbital make-up of the electronic states", "method": {"name": "r²SCAN, with Löwdin's projections of the states", "program": "our DFT code", "known_error": "In our tests on 61 crystals, our DFT code and VASP agreed within 0.05 eV on a centre and 1 point on a share nine times in ten, but another choice of orbitals often changes a share by 10 to 60% of itself, and typically moves a centre by 0.1 eV, or by 0.3 for an early metal's d and 0.7 for a metal's p."}, "notes": ["Our DFT code projects the states on free atoms' orbitals, made orthogonal by Löwdin's method, and our own script averages over energy, so counts and shares are approximate.", "A shell's centre is the mean energy of the middle 80% of its filled states, over all its element's atoms, and its marks are the means around their 10% and 90% points. Its count includes its share of the bonds, so a formally empty shell has one too.", "Energies are from the Fermi level, and states are counted down to −17 eV. A shell may have gaps between its marks, so its centre is a mean and needn't be a level. Weight in a distant band can pull a mark far out, and the centre too.", "Densities of states are of both spins, and are converged to about 5%, except beside narrow peaks and in dips. Those at the Fermi level are averaged over about 0.1 eV, so beside a steep edge they take in its tail.", "The rest of the states lies in shells that aren't named, such as most elements' outer s, or in no orbital, as between the atoms. Most metals' empty p shells aren't projected on, so their neighbours' counts and shares take in part of that weight.", "The remaining notes are on the crystal's structure and ground state.", "Without a U, r²SCAN can turn an insulating sulfide or selenide with moments into a metal, as r²SCAN did GaV₄S₈ in our tests, though most such metals had no gap in HSE06 either.", "r²SCAN can give a metal moments that are too large, or that the real one lacks, and can choose the wrong order."], "caution": "The crystal's structure or ground state is in some doubt; see the notes after the results.", "values": {"filled_shells": {"Cr 3d": {"electrons_per_atom": 4.8, "centre_eV": -2.3, "lower_mark_eV": -5.2, "upper_mark_eV": -0.5}, "Zr 4d": {"electrons_per_atom": 2.8, "centre_eV": null, "lower_mark_eV": null, "upper_mark_eV": -0.4}, "S 3p": {"electrons_per_atom": 4.6, "centre_eV": -4.17, "lower_mark_eV": -5.8, "upper_mark_eV": -2.6}}, "states_at_the_fermi_level_per_eV_per_atom": 0.28, "mean_states_per_eV_per_atom_in_ranges_from_the_fermi_level": {"−1.5 to 0 eV": 0.23, "−0.3 to 0 eV": 0.37, "0 to 0.3 eV": 0.33, "0 to 1.5 eV": 0.52}, "shares_at_the_fermi_level_percent": {"Zr 4d": 65, "S 3p": 17, "Cr 3d": 10, "the rest": 7}, "states_at_the_fermi_level_per_eV_per_atom_of_its_element": {"Cr 3d": 0.29, "Zr 4d": 0.61, "S 3p": 0.081}}, "structure": {"cell": {"a": 6.256, "c": 18.162}, "sites": [["Cr", "3a", 0, 0, 0], ["Zr", "3b", 0, 0, 0.5], ["Zr", "6c", 0, 0, 0.174], ["S", "18f", 0.0055, 0.326, 0.0826]], "relaxed_in": "r²SCAN", "starting_structure": "a calculated one from the Alexandria database"}, "ground_state": {"method": "r²SCAN", "program": "our DFT code", "energy_above_hull_meV_per_atom": 6, "magnetic_order": "antiferromagnetic"}, "notes_on_the_results": {"notes": ["Part of Zr 4d lies far down, among the s bands, which pull its lower mark down to −10.5 eV, and can pull its centre too, which comes out at −4.11 eV, so neither is given as a value.", "Within 1.5 eV of the Fermi level the density of states, per eV and atom and averaged over about 0.1 eV, is highest (0.78) at +0.60 eV. Unaveraged, it is under 0.002, as in a gap or a very light band, from about −1.38 to −0.83 eV.", "The remaining notes are on the crystal's structure and ground state.", "The Cr ions lie on a symmetry axis and, by a rough count from the net moment, may have their d level partly filled. Uniform strains that split it led to no clearly lower state, but no run started from a Jahn–Teller distortion that alternates from ion to ion. So r²SCAN could have missed a gap that needs such a distortion, or an order of the orbitals or charges."]}, "run_times": {"this_property": ["Our DFT code, r²SCAN single point with density of states (20 atoms, 7×7×7 k-mesh, 12×12×12 k-mesh for the density of states, spin-polarised): 1.7 min on 16 vCPUs (AMD EPYC)."]}}